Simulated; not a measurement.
{"material": "amorphous In₇₁Ge₂₉ oxide", "nominal_atomic_percent": {"Ge": 10.96, "In": 26.84, "O": 62.19}, "how_its_cells_were_made": "The learned potential PET-MAD-S 1.6 cooled 6 melts of about 100 atoms (starting temperature 3400 to 3800 K) at 76 to 83 K/ps, with its pressure corrected to DFT's, to 45% of their starting temperature, and then to 300 K in a few ps. VASP, in r²SCAN+rVV10 without spin, then relaxed each glass's atoms and volume at 0 K. Springs kept the hot anions from pairing. So fast a quench leaves more disorder than a real glass has, and the composition may really crystallise or unmix.", "cell": "Number 3 of 6. One cell's values scatter about the glass's.", "atoms_in_the_cell": {"Ge": 11, "In": 26, "O": 61}, "structure": {"method": "A learned potential's quench, last relaxed in r²SCAN+rVV10 by our DFT code.", "cubic_cell_side_angstrom": 10.806, "positions_angstrom": {"Ge": [[0.54, 4.47, 1.08], [1.45, 5.15, 8.98], [5.32, 4.35, 5.74], [1.03, 1.13, 6.28], [8.39, 4.37, 0.72], [9.76, 7.15, 1.22], [7.42, 9.36, 1.64], [9.49, 0.8, 2.81], [9.01, 6.24, 6.2], [5.64, 1.8, 7.88], [2.93, 8.0, 7.56]], "In": [[2.73, 2.93, 3.61], [9.96, 10.12, 10.44], [0.19, 8.73, 7.14], [5.91, 7.98, 6.61], [2.67, 0.23, 9.17], [3.76, 7.72, 3.47], [1.24, 1.55, 0.92], [4.3, 10.77, 5.52], [7.84, 1.59, 10.59], [4.93, 5.3, 8.71], [5.12, 8.15, 10.35], [2.0, 7.95, 0.56], [1.49, 10.31, 3.66], [8.16, 7.23, 9.39], [4.16, 10.52, 1.7], [7.34, 6.15, 3.65], [4.65, 2.6, 0.37], [7.37, 0.59, 5.13], [8.94, 8.78, 4.38], [10.06, 3.27, 4.45], [8.07, 10.27, 7.92], [5.06, 5.46, 1.56], [2.12, 5.08, 6.13], [10.27, 2.74, 8.44], [0.76, 6.56, 3.7], [6.28, 2.55, 3.05]], "O": [[10.78, 8.41, 0.57], [10.38, 2.17, 6.24], [3.7, 3.92, 5.29], [6.17, 9.78, 5.65], [9.8, 4.02, 1.83], [5.26, 6.34, 3.48], [6.56, 4.18, 4.54], [5.55, 1.17, 1.55], [5.53, 1.53, 4.72], [9.36, 5.87, 0.02], [5.73, 9.14, 1.27], [10.23, 9.98, 3.2], [3.88, 8.63, 6.22], [8.71, 3.47, 9.95], [3.79, 9.8, 3.7], [2.55, 6.51, 4.63], [8.25, 8.02, 0.69], [6.3, 6.44, 9.92], [0.17, 1.6, 3.47], [1.06, 4.33, 4.41], [3.85, 7.15, 1.19], [1.59, 7.0, 7.09], [1.72, 3.42, 1.78], [1.96, 9.31, 8.21], [1.06, 10.72, 10.53], [3.47, 9.53, 10.68], [8.91, 10.13, 5.97], [5.31, 5.9, 6.63], [7.14, 1.22, 7.19], [0.41, 4.52, 7.66], [7.87, 10.34, 0.08], [4.18, 7.4, 8.61], [2.54, 0.9, 2.44], [0.8, 6.12, 1.56], [7.39, 8.3, 3.14], [6.76, 8.7, 8.44], [2.96, 1.77, 10.47], [1.28, 1.4, 7.99], [0.76, 3.94, 10.19], [7.64, 7.2, 5.55], [1.77, 8.36, 2.76], [10.25, 7.45, 5.59], [9.83, 1.16, 1.09], [1.53, 6.65, 9.77], [0.9, 10.22, 5.78], [7.83, 10.75, 2.75], [8.43, 2.01, 3.86], [5.53, 3.5, 7.36], [2.43, 1.37, 5.19], [7.26, 5.44, 1.68], [9.26, 0.92, 9.01], [4.54, 4.53, 10.58], [2.95, 4.74, 8.12], [7.29, 3.0, 1.22], [9.62, 6.97, 2.98], [4.27, 0.72, 7.58], [9.57, 8.85, 8.66], [5.94, 1.84, 9.59], [4.45, 3.55, 2.42], [9.07, 5.04, 4.94], [8.8, 5.98, 7.86]]}}, "density": {"method": "The volume that VASP's r²SCAN+rVV10 gave after the learned potential's quench.", "known_error": "It was 4% from the measured density (root mean square) in 45 oxide glasses and dense films.", "g_per_cm3": 6.27}, "thermal_conductivity": {"method": "Calculated by the harmonic theory of Allen and Feldman, in r²SCAN+rVV10 without spin, by our plane-wave PAW DFT code. That relaxed the cell's atoms again at its volume, to 0.003 eV/Å, and found its force constants by perturbation theory, at 500 eV and Γ. They were interpolated to 4×4×4 wavevectors, with the long-ranged forces of the Born charges. A mode's diffusivity sums its couplings to the others by the heat flux, and we gave that sum's delta function a Gaussian's standard deviation of 1.1 meV, which is four spacings of the lower half of the modes. The modes have Bose–Einstein statistics, and the structure is frozen at every temperature. Anharmonicity, the long free paths of sound waves, any electrons' heat and a film's interfaces are left out.", "known_error": "It usually reads low, and it failed its check on films. For about 55 bulk oxide glasses at room temperature, it gave a median 0.8 of the measured value, and 0.65 to 1.1 for eight in ten. About a quarter of those were measured as diffusivities, which we multiplied by our own heat capacities. For 19 oxide and nitride films the median was 0.8 too, but that range was 0.5 to 1.6, and it predicted the changes between one laboratory's films no better than assuming none. In–Zn and In–Ga–Zn oxides read 0.45 to 0.75, and no oxide of Hf or Zr could be checked. Other temperatures are nearly unchecked, and the cold values can be much lower still, as Si₃N₄'s was at 100 K.", "at_300_k_w_per_m_k": 0.722, "along_x_y_and_z_at_300_k_w_per_m_k": [0.675, 0.742, 0.748], "by_temperature_w_per_m_k": {"100 K": 0.421, "150 K": 0.547, "200 K": 0.629, "250 K": 0.684, "300 K": 0.722, "400 K": 0.767, "500 K": 0.792, "600 K": 0.807}}, "dielectric_response": {"method": "Perturbation theory in r²SCAN+rVV10 by our DFT code, on a shifted 2×2×2 mesh, with the ions' part from the harmonic modes at Γ. One soft mode can dominate that part in a cell.", "known_error": "These weren't themselves checked against measurements. In 356 oxide cells both constants were a median 2% above those of a method in VASP, whose static constant erred by about 25% against measured oxides. That one was 1.6 to 1.8 times too high for five of nine films with much La or Zr, and only 0.4 to 0.6 of the four highest measured constants, those of Nb₂O₅, SrTa₂O₆, LaLuO₃ and a bismuth borate.", "electronic_dielectric_constant": 4.13, "static_dielectric_constant": 15.0, "mean_born_charges_e": {"Ge": 3.45, "In": 3.32, "O": -2.04}}, "run_times": ["r²SCAN+rVV10 relaxation, perturbation theory with a field and Allen–Feldman sums in our DFT code (98 atoms): 709 s on 16 vCPUs (AMD EPYC)."]}